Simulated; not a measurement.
{"series": "Ions by the loss of NH3 from MCl4(NH3), in the gas", "what_changes": "the central atom, M", "about": "These values are gathered from the members' own records, and the series may have further members that aren't given here. A pair of members is compared in the methods that have both. The methods disagree on it if two put it in opposite orders, each by more than any stated margin, and it's otherwise too close to tell if one is within that margin. Signs are counted likewise. A percentage is null where the mean size is within the margin. Agreement between methods doesn't show that they're right.", "quantities": [{"quantity": "the threshold at 0 K of dissociative ionisation, in eV", "methods_and_checks": ["A threshold is the least energy that an electron has to bring for the parts at rest, with no barrier or resonance calculated, and a negative one means that the step gives out energy. Single points in PySCF, in a triple-zeta basis with diffuse functions (quadruple zeta for CCSD(T)), on ωB97X-D3(BJ) structures, with a shared spin–orbit shift and, unless the value is vertical, zero-point energy. A member may never have been made. Each ion has the lowest form that any start reached. Other isomers weren't searched for, and may lie lower. The check that follows covers only the members that are marked as within it. On 16 measured thresholds of dissociative ionisation (of halomethanes, three hydrides and three carbonyls), ωB97M-V is off by a mean of 0.25 eV (2.1%), which passes the limit of 3% that was set beforehand, as do its trends."], "members": [{"member": "e⁻ + TiCl4(NH3) → TiCl4⁺ + NH3 + 2 e⁻", "ωB97M-V": 11.98, "PBE0-D3(BJ)": 11.82, "r²SCAN-D4": 11.76, "B2GP-PLYP-D3(BJ)": 11.93, "CCSD(T)": 12.05}, {"member": "e⁻ + ZrCl4(NH3) → ZrCl4⁺ + NH3 + 2 e⁻", "ωB97M-V": 12.25, "PBE0-D3(BJ)": 12.04, "r²SCAN-D4": 11.98, "B2GP-PLYP-D3(BJ)": 12.26, "CCSD(T)": 12.34}, {"member": "e⁻ + HfCl4(NH3) → HfCl4⁺ + NH3 + 2 e⁻", "ωB97M-V": 12.4, "PBE0-D3(BJ)": 12.18, "r²SCAN-D4": 12.14, "B2GP-PLYP-D3(BJ)": 12.41, "CCSD(T)": 12.48}, {"member": "e⁻ + GeCl4(NH3) → GeCl4⁺ + NH3 + 2 e⁻", "ωB97M-V": 11.47, "PBE0-D3(BJ)": 11.31, "r²SCAN-D4": 11.25, "B2GP-PLYP-D3(BJ)": 11.45, "CCSD(T)": 11.54}, {"member": "e⁻ + SnCl4(NH3) → SnCl4⁺ + NH3 + 2 e⁻", "ωB97M-V": 11.88, "PBE0-D3(BJ)": 11.69, "r²SCAN-D4": 11.66, "B2GP-PLYP-D3(BJ)": 11.86, "CCSD(T)": 11.95}], "agreement": {"margin": 0.05, "all methods": {"on_each_member's_sign": {"agree": 5, "disagree": 0}, "on_each_pair's_order": {"agree": 10, "disagree": 0}}, "PBE0-D3(BJ) against ωB97M-V": {"on_each_member's_sign": {"agree": 5, "disagree": 0}, "on_each_pair's_order": {"agree": 10, "disagree": 0}, "mean_difference": -0.188, "mean_absolute_difference_as_percent_of_the_mean_size": 1.6, "mean_absolute_difference_in_changes_between_members_as_percent_of_their_mean_size": 7.6}, "r²SCAN-D4 against ωB97M-V": {"on_each_member's_sign": {"agree": 5, "disagree": 0}, "on_each_pair's_order": {"agree": 10, "disagree": 0}, "mean_difference": -0.238, "mean_absolute_difference_as_percent_of_the_mean_size": 2.0, "mean_absolute_difference_in_changes_between_members_as_percent_of_their_mean_size": 6.3}, "B2GP-PLYP-D3(BJ) against ωB97M-V": {"on_each_member's_sign": {"agree": 5, "disagree": 0}, "on_each_pair's_order": {"agree": 10, "disagree": 0}, "mean_difference": -0.014, "mean_absolute_difference_as_percent_of_the_mean_size": 0.2, "mean_absolute_difference_in_changes_between_members_as_percent_of_their_mean_size": 6.7}, "CCSD(T) against ωB97M-V": {"on_each_member's_sign": {"agree": 5, "disagree": 0}, "on_each_pair's_order": {"agree": 10, "disagree": 0}, "mean_difference": 0.076, "mean_absolute_difference_as_percent_of_the_mean_size": 0.6, "mean_absolute_difference_in_changes_between_members_as_percent_of_their_mean_size": 2.2}}}, {"quantity": "the threshold at 0 K of dissociative attachment, with the electron on what remains, in eV", "methods_and_checks": ["A threshold is the least energy that an electron has to bring for the parts at rest, with no barrier or resonance calculated, and a negative one means that the step gives out energy. Single points in PySCF, in a triple-zeta basis with diffuse functions (quadruple zeta for CCSD(T)), on ωB97X-D3(BJ) structures, with a shared spin–orbit shift and, unless the value is vertical, zero-point energy. A member may never have been made. Each ion has the lowest form that any start reached. Other isomers weren't searched for, and may lie lower. Thresholds of attachment aren't checked against measurements."], "members": [{"member": "e⁻ + TiCl4(NH3) → TiCl4⁻ + NH3", "note": "ωB97M-V is 0.38 eV from CCSD(T) for this value, so the main value is unsure. CCSD(T) is unsure, since its triples move it by 0.70 eV for this value.", "ωB97M-V": -2.45, "PBE0-D3(BJ)": -2.17, "r²SCAN-D4": -1.8, "B2GP-PLYP-D3(BJ)": -1.99, "CCSD(T)": -2.07}, {"member": "e⁻ + ZrCl4(NH3) → ZrCl4⁻ + NH3", "ωB97M-V": -0.74, "PBE0-D3(BJ)": -0.66, "r²SCAN-D4": -0.61, "B2GP-PLYP-D3(BJ)": -0.56, "CCSD(T)": -0.63}, {"member": "e⁻ + HfCl4(NH3) → HfCl4⁻ + NH3", "ωB97M-V": -0.2, "PBE0-D3(BJ)": -0.17, "r²SCAN-D4": -0.18, "B2GP-PLYP-D3(BJ)": -0.07, "CCSD(T)": -0.16}, {"member": "e⁻ + GeCl4(NH3) → GeCl4⁻ + NH3", "ωB97M-V": -1.79, "PBE0-D3(BJ)": -1.81, "r²SCAN-D4": -1.9, "B2GP-PLYP-D3(BJ)": -1.73, "CCSD(T)": -1.65}, {"member": "e⁻ + SnCl4(NH3) → SnCl4⁻ + NH3", "ωB97M-V": -1.82, "PBE0-D3(BJ)": -1.87, "r²SCAN-D4": -1.93, "B2GP-PLYP-D3(BJ)": -1.85, "CCSD(T)": -1.75}], "agreement": {"margin": 0.05, "all methods": {"on_each_member's_sign": {"agree": 5, "disagree": 0}, "on_each_pair's_order": {"agree": 7, "disagree": 2, "too_close_to_tell": 1}}, "PBE0-D3(BJ) against ωB97M-V": {"on_each_member's_sign": {"agree": 5, "disagree": 0}, "on_each_pair's_order": {"agree": 9, "disagree": 0, "too_close_to_tell": 1}, "mean_difference": 0.064, "mean_absolute_difference_as_percent_of_the_mean_size": 6.6, "mean_absolute_difference_in_changes_between_members_as_percent_of_their_mean_size": 13.6}, "r²SCAN-D4 against ωB97M-V": {"on_each_member's_sign": {"agree": 5, "disagree": 0}, "on_each_pair's_order": {"agree": 7, "disagree": 2, "too_close_to_tell": 1}, "mean_difference": 0.116, "mean_absolute_difference_as_percent_of_the_mean_size": 14.6, "mean_absolute_difference_in_changes_between_members_as_percent_of_their_mean_size": 31.5}, "B2GP-PLYP-D3(BJ) against ωB97M-V": {"on_each_member's_sign": {"agree": 5, "disagree": 0}, "on_each_pair's_order": {"agree": 9, "disagree": 0, "too_close_to_tell": 1}, "mean_difference": 0.16, "mean_absolute_difference_as_percent_of_the_mean_size": 12.3, "mean_absolute_difference_in_changes_between_members_as_percent_of_their_mean_size": 19.7}, "CCSD(T) against ωB97M-V": {"on_each_member's_sign": {"agree": 5, "disagree": 0}, "on_each_pair's_order": {"agree": 9, "disagree": 0, "too_close_to_tell": 1}, "mean_difference": 0.148, "mean_absolute_difference_as_percent_of_the_mean_size": 10.6, "mean_absolute_difference_in_changes_between_members_as_percent_of_their_mean_size": 13.4}}}]}